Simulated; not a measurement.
{"formula": "Sr2PtCu3Sn4", "space_group": "P-4m2", "property": "Mössbauer parameters", "of": {"nucleus": "119Sn"}, "method": {"name": "r²SCAN", "program": "dft", "known_error": "In our tests its isomer shifts missed 27 measured ones by 0.12 mm/s on average, and its splittings were typically a quarter off, and too large for tin(II)."}, "notes": ["The parameters are for atoms at rest. Velocities are for the γ ray of 23.87 keV. The splitting has the sign of eQVzz, for the excited level's tabulated quadrupole moment Q of −132 mb (Stone, IAEA, INDC(NDS)-0833, 2021). A site's number counts its element's sites in the structure's order.", "The isomer shift is against CaSnO₃ or SnO₂, from the density at the nucleus by a straight line that is fitted to the measured shifts of 27 sites. How well it ranks similar crystals hasn't been tested.", "Spin–orbit coupling is left out, which can move the gradients at and beside Pt and Sn. In our tests it moved some heavy elements' by next to nothing, and Bi's in Bi₂Se₃ by over half."], "structure": {"cell": {"a": 4.575, "c": 10.718}, "sites": [["Sr", "2g", 0, 0.5, 0.2416], ["Pt", "1a", 0, 0, 0], ["Cu", "1b", 0.5, 0.5, 0], ["Cu", "2g", 0, 0.5, 0.632], ["Sn", "1c", 0.5, 0.5, 0.5], ["Sn", "1d", 0, 0, 0.5], ["Sn", "2g", 0, 0.5, 0.8747]], "relaxed_in": "r²SCAN", "starting_structure": "a calculated one from the Alexandria database"}, "values": {"sites": {"Sn1": {"isomer_shift_mm_per_s": 2.04, "quadrupole_splitting_mm_per_s": 1.31, "Vzz_1e21_V_per_m2": -15.8, "asymmetry": 0, "Vzz_axis": "along c"}, "Sn2": {"isomer_shift_mm_per_s": 2.05, "quadrupole_splitting_mm_per_s": 1.29, "Vzz_1e21_V_per_m2": -15.5, "asymmetry": 0, "Vzz_axis": "along c"}, "Sn3": {"isomer_shift_mm_per_s": 1.76, "quadrupole_splitting_mm_per_s": 0.17, "Vzz_1e21_V_per_m2": -2.03, "asymmetry": 0.24, "Vzz_axis": "at right angles to c"}}, "mean_isomer_shift_mm_per_s": 1.9}, "ground_state": {"method": "r²SCAN", "program": "dft", "energy_above_hull_meV_per_atom": 45, "magnetic_order": "none"}, "notes_on_the_results": {"notes": ["By Löwdin's projections, Sn1's valence shell holds 1.47 s and 2.92 p electrons, of which the p orbital along the axis of Vzz holds 1.15 electrons, and the two across it 0.89 each on average; Sn2's valence shell holds 1.47 s and 2.93 p electrons, of which the p orbital along the axis of Vzz holds 1.15 electrons, and the two across it 0.89 each on average; Sn3's valence shell holds 1.40 s and 3.06 p electrons, of which the p orbital along the axis of Vzz holds 0.99 electrons, and the two across it 1.03 each on average. These counts move charge from anions to cations, so they compare only between sites with like neighbours, and to about 0.03 electron. In our tests such counts followed large changes of a gradient, but not always those of about 10%. In a few test crystals an s electron was worth about +3.6 mm/s of shift, and a p electron −0.4."]}, "run_times": {"this_property": ["r²SCAN single point with electric field gradients (10 atoms, 1,690 k-points): 42 s on 16 vCPUs (Intel Xeon).", "r²SCAN single point with electric field gradients (10 atoms, 784 k-points): 67 s on 4 vCPUs (AMD EPYC).", "r²SCAN single point (10 atoms, 384 k-points): 56 s on 4 vCPUs (AMD EPYC).", "Together these used 19 vCPU-minutes."]}}